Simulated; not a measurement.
{"formula": "La3BeAlS7", "space_group": "P6_3", "property": "lattice thermal conductivity", "of": {"temperature_K": 600}, "method": {"name": "the phonons' Boltzmann equation with three-phonon, four-phonon and isotope scattering, and wave-like tunnelling between branches, on forces from r²SCAN", "program": "The DFT code, phono3py 4.13 and FourPhonon 1.3, with our own scripts for the force constants", "known_error": "In our test of r²SCAN near 300 K on 7 crystals with such strongly damped phonons, it was typically a factor of 1.4 from the measured value, and mostly too low."}, "notes": ["The crystal is taken as perfectly ordered, and any mixing of its elements on one kind of site, as in a solid solution, would usually lower the conductivity, and greatly if their masses differ widely.", "The conductivity is a mean over directions, for the perfect lattice as it is at 0 K, whether or not that survives to this temperature.", "The force constants were fitted to the forces in 58 randomly displaced supercells, with Born charges found by perturbation theory with r²SCAN.", "The strongest bonds set the cubic forces' share, which says little of a loosely held atom.", "The carriers' medians are weighted by the heat that each mode carries, and that of the free path needn't be the product of the other two. These medians follow whichever modes still carry the heat, so more scattering can raise them.", "Branches are counted from the lowest at each wavevector.", "The phonons' mesh has 275 wavevectors, and a listed mode's share of the heat is that of all its equivalent wavevectors together. The modes nearest Γ also stand for the longer waves that the mesh misses, so their shares, and those of the lowest frequencies, depend on the mesh.", "Tunnelling between branches is in the conductivity, and is left out of the shares of the heat and of the medians.", "An element's sites are numbered in the order in which the structure lists them.", "Wavevectors q are in the reciprocal axes of the conventional cell.", "The remaining notes are on the crystal's structure and ground state.", "The gap in r²SCAN is typically 20 to 30% too narrow, by our tests."], "caution": "Some of these results are doubtful; see the notes after them.", "structure": {"cell": {"a": 10.198, "c": 5.989}, "sites": [["La", "6c", 0.1411, 0.3916, 0], ["Be", "2b", "1/3", "2/3", 0.4126], ["Al", "2a", 0, 0, 0.2956], ["S", "2b", "1/3", "2/3", 0.7633], ["S", "6c", 0.0785, 0.2153, 0.5527], ["S", "6c", 0.1125, 0.5925, 0.2845]], "relaxed_in": "r²SCAN", "starting_structure": "a calculated one from the Materials Project"}, "values": {"conductivity_W_per_m_K": 1.3, "conductivity_by_axis_W_per_m_K": {"a": 1.0, "b": 1.0, "c": 1.8}, "isotopically_pure_conductivity_W_per_m_K": 1.3, "conductivity_in_100_nm_grains_W_per_m_K": 1.0, "conductivity_by_axis_within_one_100_nm_grain_W_per_m_K": {"a": 0.83, "b": 0.83, "c": 1.5}, "frequency_below_which_heat_is_carried_in_100_nm_grains_cm-1": {"50%": 44, "90%": 202}, "percent_of_heat_by_the_lowest_three_branches_in_100_nm_grains": 62, "lattice_thermal_diffusivity_mm2_per_s": 0.71, "isochoric_heat_capacity_MJ_per_m3_K": 1.79, "heat_carriers": {"median_free_path_nm": 28, "median_speed_km_per_s": 2.6, "median_lifetime_ps": 8.1, "percent_of_heat_capacity_that_carries_half_the_heat": 0.33}, "frequency_below_which_heat_is_carried_cm-1": {"50%": 37, "90%": 166}, "percent_of_heat_by_frequency_cm-1": {"0 to 25": 27, "25 to 50": 43, "50 to 75": 7, "75 to 100": 5, "100 to 125": 3, "125 to 150": 4, "150 to 175": 2, "175 to 200": 2, "200 to 225": 1, "225 to 250": 2, "over 250": 4}, "percent_of_heat_by_branch": {"1": 22, "2": 25, "3": 25, "4": 2, "5": 2, "6": 1, "7 to 72": 24}, "modes_that_carry_the_most_heat": [{"branch": 3, "at": "q = (1/5, 0, 1/11)", "equivalent_wavevectors": 12, "frequency_cm-1": 44, "speed_km_per_s": 4.2, "lifetime_ps": 8.2, "percent_of_heat": 8.3}, {"branch": 3, "at": "q = (1/5, 0, 0)", "equivalent_wavevectors": 6, "frequency_cm-1": 37, "speed_km_per_s": 4.3, "lifetime_ps": 11, "percent_of_heat": 7.2}, {"branch": 3, "at": "q = (0, 0, 1/11)", "equivalent_wavevectors": 2, "frequency_cm-1": 24, "speed_km_per_s": 4.6, "lifetime_ps": 41, "percent_of_heat": 6.8}, {"branch": 2, "at": "q = (1/5, 0, 1/11)", "equivalent_wavevectors": 12, "frequency_cm-1": 26, "speed_km_per_s": 2.6, "lifetime_ps": 15, "percent_of_heat": 6.1}, {"branch": 2, "at": "q = (1/5, 0, 0)", "equivalent_wavevectors": 6, "frequency_cm-1": 22, "speed_km_per_s": 2.7, "lifetime_ps": 22, "percent_of_heat": 5.8}, {"branch": 1, "at": "q = (1/5, 0, 1/11)", "equivalent_wavevectors": 12, "frequency_cm-1": 23, "speed_km_per_s": 2.4, "lifetime_ps": 18, "percent_of_heat": 5.7}, {"branch": 1, "at": "q = (1/5, 0, 0)", "equivalent_wavevectors": 6, "frequency_cm-1": 21, "speed_km_per_s": 2.7, "lifetime_ps": 17, "percent_of_heat": 4.4}, {"branch": 2, "at": "q = (1/5, 0, 2/11)", "equivalent_wavevectors": 12, "frequency_cm-1": 35, "speed_km_per_s": 2.4, "lifetime_ps": 9.4, "percent_of_heat": 2.4}], "heat_capacity_weighted_anharmonic_linewidth_percent_of_frequency": 5.5, "cubic_forces_at_classical_thermal_displacements_percent_of_harmonic": 26, "four_phonon_percent_of_heat_carrying_phonons_scattering": 9, "tunnelling_percent_of_conductivity": 26}, "ground_state": {"method": "r²SCAN", "program": "dft", "energy_above_hull_meV_per_atom": 66, "magnetic_order": "none"}, "notes_on_the_results": {"notes": ["The conductivity would be 8% higher without four-phonon scattering, and unchanged in the relaxation-time approximation.", "Our own correction for the longest sound waves, which phono3py's mesh samples poorly, gives 13% of the conductivity.", "The grains' walls are taken to scatter every phonon. The conductivity in grains includes 0.34 W/(m K) of tunnelling, which was calculated again with the walls' scattering added to the modes' widths. The values by axis within one grain include tunnelling.", "Tunnelling isn't calculated again for the mean values without four-phonon scattering and with one isotope of each element, but is held at 0.34 W/(m K).", "By the fitted force constants, the lowest optical mode at Γ is 59 cm⁻¹, moving the atoms mostly perpendicular to c, with 76% of its kinetic energy on La and 22% on S (16% on S2); and the lowest mode of the waves that double the cell, at M, is 44 cm⁻¹, moving the atoms mostly perpendicular to c, with 81% of its kinetic energy on La and 19% on S (10% on S3). A mode can be low because its atoms are heavy, so these shares needn't show which atom is held most loosely.", "At 600 K its phonons are strongly damped. Heat then also shifts their frequencies, which is left out, and can change the value by a third or more.", "A separate calculation of its harmonic spectrum, by frozen waves, found no imaginary mode at its own wavevectors.", "The remaining notes are on the crystal's structure and ground state.", "The crystal lies 66 meV per atom above another structure of this formula, one from the Materials Project in space group P6_3 too but with its atoms arranged differently."]}, "run_times": {"this_property": ["Drawing of randomly displaced supercells: 2 s on 4 vCPUs (AMD EPYC).", "r²SCAN single point, 62 runs: from 11 s (72 atoms, 4 k-points) to 82 s (120 atoms, 9 k-points) on 16 vCPUs (AMD EPYC), summing to 27 min.", "r²SCAN DFPT permittivity and Born charges with their ground state (24 atoms, 45 k-points, further k-points of its own for the field's response): 23 s on 16 vCPUs (AMD EPYC).", "phono3py and FourPhonon, phonon Boltzmann transport with three-phonon scattering and randomly sampled four-phonon processes, after a fit of force constants to given forces (24 atoms, 275 three-phonon q-points): 3.5 min on 16 vCPUs (Intel Xeon).", "Together these used 8.1 vCPU-hours."]}}